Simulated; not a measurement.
{"formula": "Nb9WO25", "space_group": "C2", "property": "surface energy and work function", "of": {"face": "(1 0 -1)", "termination": "O, with Nb at 0.39 Å, O (out of NbO) at 0.99 Å, half a plane of O at 1.41 Å, Nb (out of NbO) at 1.91 Å, O at 2.04 Å, O at 2.61 Å and O at 3.06 Å beneath it as cut"}, "method": {"name": "r²SCAN+U (U = 3 eV on W) on a slab", "program": "dft", "known_error": "In our r²SCAN tests on four faces of Fe and Ni, work functions were 0.25 to 1.0 eV too low, and Fe's mean surface energy matched measurement; other magnets' are untested. No slab in those tests had a U."}, "notes": ["The slab was started in the crystal's magnetic order, and no other was tried at the face.", "The surface stress is rough: in our test on one face of a metal, it went from 0.8 to 1.9 N/m with the mesh and the thickness.", "The cut isn't flat, but goes round some atoms.", "The cut breaks 16.5 Nb–O (2.16 to 2.30 Å) bonds per nm², for the two new faces together.", "With a U, the d or f electrons at a face may have several states, and no other was sought.", "The values leave out spin–orbit coupling.", "The remaining notes are on the crystal's structure and ground state.", "r²SCAN+U can choose the wrong magnetic order, or give one to a crystal that really has none."], "caution": "The crystal's structure or ground state is in some doubt; see the notes after the results.", "values": {"surface_energy_J_per_m2": 0.93, "work_function_eV": 3.7, "tensile_surface_stress_averaged_over_directions_N_per_m": 2.1, "outer_atoms_move_out_from_slab_middle_A": {"O": 0.22}}, "structure": {"cell": {"a": 22.495, "b": 3.821, "c": 15.907, "beta": 135}, "sites": [["Nb", "2a", 0, 0, 0], ["Nb", "4c", 0.0968, 0.9741, 0.3178], ["Nb", "4c", 0.1243, 0.9631, 0.8076], ["Nb", "4c", 0.1833, 0.4779, 0.559], ["Nb", "4c", 0.2209, 0.9673, 0.1242], ["W", "2b", 0, 0.2204, 0.5], ["O", "2a", 0, 0.4793, 0], ["O", "4c", 0.0157, 0.97, 0.7371], ["O", "4c", 0.0498, 0.9763, 0.1672], ["O", "4c", 0.0573, 0.4738, 0.4832], ["O", "4c", 0.0741, 0.9672, 0.6314], ["O", "4c", 0.1111, 0.4737, 0.3633], ["O", "4c", 0.1173, 0.9721, 0.0675], ["O", "4c", 0.1486, 0.4666, 0.8076], ["O", "4c", 0.159, 0.9744, 0.5104], ["O", "4c", 0.1769, 0.9675, 0.9639], ["O", "4c", 0.213, 0.973, 0.3899], ["O", "4c", 0.2214, 0.4705, 0.7057], ["O", "4c", 0.2479, 0.9675, 0.859]], "relaxed_in": "r²SCAN+U (U = 3 eV on W)", "starting_structure": "a guess, made by putting other elements into another crystal's structure, and relaxing or resizing it with learned potentials", "slab": {"atoms": 70, "thickness_A": 15.9, "surface_cell": {"a": 3.82, "b": 15.91, "gamma": 90.0}}}, "ground_state": {"method": "r²SCAN+U", "program": "dft", "energy_above_hull_meV_per_atom": 0, "magnetic_order": "ferromagnetic", "kind_of_order_is_decided_in_this_method": false}, "notes_on_the_results": {"notes": ["The slab is bare and stoichiometric. A learned potential (PET-OMat) chose its cut and starting positions, from which r²SCAN+U relaxed it. A reconstruction may have been missed, and no other thickness was tried.", "Another cut of this face gives 0.98 J/m².", "The remaining notes are on the crystal's structure and ground state.", "The lowest calculated mixture of competing phases rests on the fitted energy of W, with which that metal's compounds are usually off by 0.1 eV for each of its atoms, and seldom by over 0.3. Alloys and other metal-rich compounds of W are left out in r²SCAN+U, and one of them might lower the mixture.", "The ground state's Fermi level lies about 0.2 eV above a gap of about 2.7 eV, with 1 electron between them for every 35 atoms. A functional without exact exchange, or a high symmetry, can spread out a carrier that the real crystal traps.", "The crystal comes out as a metal with its U, which suits insulators: a U favours moments, and an order of charges or orbitals that would open a gap can be missed."]}, "run_times": {"this_property": ["The learned potential PET-OMat, first guess at the structure, which DFT may not use (35 atoms): 12 s on 4 vCPUs (AMD EPYC).", "The learned potential PET-OMat, screening and relaxations of candidate slabs, 5 runs: from 2.3 min (at most 96 atoms, 1 face) to 10 min (at most 174 atoms, 9 faces) on 16 vCPUs, summing to 29 min.", "r²SCAN+U relaxation in a fixed cell, 6 runs (spin-polarised, cell with vacuum): from 3.5 min (35 atoms, 40 k-points, 8 steps) to 6.6 min (70 atoms, 30 k-points, 9 steps) on 16 vCPUs (AMD EPYC), summing to 31 min.", "r²SCAN+U single point, 9 runs (spin-polarised): from 3.4 min (35 atoms, 75 k-points, cell with vacuum) to 8.7 min (35 atoms, 450 k-points) on 16 vCPUs (AMD EPYC), summing to 53 min.", "Together these used 30 vCPU-hours.", "These runs were for 6 cuts of its faces together."]}}